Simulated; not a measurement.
{"conductor": "Mo (bcc)", "boundary": "Σ5 (001) twist boundary", "disorientation_deg": 36.9, "guest": "Ti", "series": ["The resistance that guests add to the Σ5 (001) twist boundary of Mo (bcc)", "The resistance that Ti adds to conductors' grain boundaries"], "method": "Landauer transmission at zero bias between two semi-infinite perfect crystals, from plane-wave PAW DFT in our DFT code, in r²SCAN, PBEsol and LAK (the meta-GGA of Lebeda, Aschebrock and Kümmel), all on one structure. The junction's potential comes from a slab of 166 atoms, with about 15 Å or more of each crystal, k-points that span 38 Å or more, a Gaussian smearing of 0.1 eV and no search for lower electronic states. Each crystal's potential comes from a bulk run of its own. The plane waves fade out smoothly around 450 eV in r²SCAN, 330 eV in PBEsol and 570 eV in LAK. The conductance per area, G, is averaged over the electrons' energies at 300 K, with the atoms at rest, and is summed over 659 inequivalent k-points in r²SCAN, which the program refined. With G₁ and G₂ the perfect crystals' ballistic conductances, the specific resistance is 1/G − (1/G₁ + 1/G₂)/2, a formula that takes the arriving electrons' directions to be randomised. 1 fΩ m² is 10⁻¹⁵ Ω m². Those sizes and methods are of the cell with 2.01 guests per nm². The clean boundary has the same cutoffs, in its own repeat.", "structure_found_by": "The clean boundary is flat, ordered and at 0 K. 1,030 trials on interatomic potentials, ranked by the learned potential PET-MAD, proposed its forms. r²SCAN relaxed the best in a periodic bicrystal, whose boundaries are about 13 Å apart, and this is the lowest that ended soundly, or the simplest that ties with it. It was then set between two perfect crystals at r²SCAN's lattice, which were held at the offset of that bicrystal's grains, and r²SCAN relaxed the 21 Å between them again, in a slab with about 7 Å or more of each. At 1.01 guests per nm², a learned potential proposed the guest's sites, r²SCAN relaxed 7 of them, and the lowest sound one was taken. Each denser cell starts from that site in a smaller repeat, with no new search, so it needn't be the lowest form at its coverage, and whether it would form wasn't calculated. Every cell was relaxed as a bicrystal with guests at one of its two boundaries, whose grains could part and slide, and then between perfect crystals as the clean one was. The guests are an ordered array, and not a random one. The dilute guest had no moment over 0.1 μB, so no cell has spin.", "tests": "On 15 ordered grain boundaries in 11 conductors, 25 Å of each crystal in the slab changed the resistance by at most 0.5%. Relaxing a region about 10 Å thicker around each of those boundaries changed its resistance by at most 2%. As a second code, SIESTA with TBtrans repeated 200 of our smaller ordered boundaries in PBEsol, on the same structures and by the same formula. Of those, 95 had a guest, and 183 were drawn at random. It gave no result on 2 more. Our DFT code's whole resistance differed from SIESTA's by a median 1.3%, and by at most 20%. In seven null tests, in which the guest was the host's own atom in a shaken supercell, the resistance came within 1.5% of the clean boundary's, and our margin for a real change is twice that. Without the refined run, what the guests add in the main method moved by a median 0.2% of the clean boundary's resistance, and by at most 3%, in 51 cells of 19 cases. A null test at copper's coherent twin was then 3.6% off, so without that run the margin is 7% at a boundary that reflects under a tenth.", "lab_check": "We found no usable measurement of what a known amount of an impurity adds to a boundary's resistance. On elemental metals' clean boundaries this method missed its lab check, as in earlier studies, since real polycrystals resisted up to several times as much.", "the_dilute_site": {"about": "In r²SCAN, PBEsol and RPBE, on r²SCAN's structures, scaled to each method's lattice, at a fixed length and at 0 K. A negative energy favours the boundary over the guest's lowest site in the bulk. In 20 tests, twice the area moved such an energy by about 0.04 eV on average (3 to 6% of the mean size), and by 0.2 eV at most. The lab check above isn't of these energies.", "sort": "in place of Mo", "distance_from_the_boundary's_plane_A": 0.0, "segregation_energy_eV": {"r²SCAN": 0.11, "PBEsol": 0.18, "RPBE": 0.12}}, "by_coverage": [{"guests_per_nm2": 1.01, "guests'_spacing_along_their_rows_and_between_those_A": [10.0, 9.9], "doubts": ["Some of these results are doubtful; see the notes after them."], "results": {"r²SCAN": {"specific_resistance_fOhm_m2": 1.13, "conductance_per_fOhm_m2": 0.5168, "perfect_crystal's_ballistic_conductance_per_fOhm_m2": 1.24, "percent_of_channels_reflected": 58.2, "percent_that_must_reflect_for_want_of_a_channel_at_the_same_wavevector_of_this_cell": 4.0, "program's_estimate_of_the_k_sum's_error_in_the_conductance_percent": 0.8}, "PBEsol": {"specific_resistance_fOhm_m2": 1.08, "conductance_per_fOhm_m2": 0.5367, "perfect_crystal's_ballistic_conductance_per_fOhm_m2": 1.27, "percent_of_channels_reflected": 57.8, "percent_that_must_reflect_for_want_of_a_channel_at_the_same_wavevector_of_this_cell": 4.0, "program's_estimate_of_the_k_sum's_error_in_the_conductance_percent": 0.6}, "LAK": {"specific_resistance_fOhm_m2": 1.2, "conductance_per_fOhm_m2": 0.4915, "perfect_crystal's_ballistic_conductance_per_fOhm_m2": 1.2, "percent_of_channels_reflected": 58.9, "percent_that_must_reflect_for_want_of_a_channel_at_the_same_wavevector_of_this_cell": 3.0, "program's_estimate_of_the_k_sum's_error_in_the_conductance_percent": 0.8}}, "clean_boundary's_specific_resistance_fOhm_m2": {"r²SCAN": 1.12, "PBEsol": 1.07, "LAK": 1.19}, "added_resistance_fOhm_m2": {"r²SCAN": 0.01, "PBEsol": 0.01, "LAK": 0.01}, "added_as_percent_of_the_clean": {"r²SCAN": 1, "PBEsol": 1, "LAK": 1}, "agreement": "The change is within our margin of 3% in every method.", "in_r²SCAN": {"guest's_neighbours_within_1.25_times_its_shortest_bonds_A": {"Mo": [2.7, 2.7, 2.87, 2.87, 2.9, 2.9, 2.94, 2.94, 3.0, 3.0, 3.26, 3.26]}, "widening_over_the_clean_boundary_A": 0.01, "grains'_slide_from_the_start_A": 0.0, "largest_change_in_a_distance_under_3.5_A_from_the_start_A": 0.02, "guest's_Bader_charge_e": 1.23}, "notes_on_the_results": {"doubts": ["In r²SCAN and PBEsol and LAK this cell or the clean one lacks the second, refined self-consistent run, so their difference is less sure.", "In the transmission's longer slab r²SCAN leaves a force of 0.11 eV/Å on a relaxed atom."]}}, {"guests_per_nm2": 2.01, "guests'_spacing_along_their_rows_and_between_those_A": [7.0, 7.1], "doubts": ["Some of these results are doubtful; see the notes after them."], "results": {"r²SCAN": {"specific_resistance_fOhm_m2": 1.19, "conductance_per_fOhm_m2": 0.5, "perfect_crystal's_ballistic_conductance_per_fOhm_m2": 1.24, "percent_of_channels_reflected": 59.5, "percent_that_must_reflect_for_want_of_a_channel_at_the_same_wavevector_of_this_cell": 7.0, "program's_estimate_of_the_k_sum's_error_in_the_conductance_percent": 0.8}, "PBEsol": {"specific_resistance_fOhm_m2": 1.13, "conductance_per_fOhm_m2": 0.5232, "perfect_crystal's_ballistic_conductance_per_fOhm_m2": 1.27, "percent_of_channels_reflected": 58.9, "percent_that_must_reflect_for_want_of_a_channel_at_the_same_wavevector_of_this_cell": 7.0, "program's_estimate_of_the_k_sum's_error_in_the_conductance_percent": 0.7}, "LAK": {"specific_resistance_fOhm_m2": 1.27, "conductance_per_fOhm_m2": 0.4751, "perfect_crystal's_ballistic_conductance_per_fOhm_m2": 1.2, "percent_of_channels_reflected": 60.3, "percent_that_must_reflect_for_want_of_a_channel_at_the_same_wavevector_of_this_cell": 6.5, "program's_estimate_of_the_k_sum's_error_in_the_conductance_percent": 0.8}}, "clean_boundary's_specific_resistance_fOhm_m2": {"r²SCAN": 1.12, "PBEsol": 1.07, "LAK": 1.19}, "added_resistance_fOhm_m2": {"r²SCAN": 0.07, "PBEsol": 0.06, "LAK": 0.08}, "added_as_percent_of_the_clean": {"r²SCAN": 7, "PBEsol": 5, "LAK": 7}, "agreement": "All 3 methods with a value have it raise the resistance, by 5% to 7%.", "in_r²SCAN": {"guest's_neighbours_within_1.25_times_its_shortest_bonds_A": {"Mo": [2.7, 2.7, 2.87, 2.87, 2.9, 2.9, 2.92, 2.92, 3.0, 3.0, 3.25, 3.26]}, "widening_over_the_clean_boundary_A": 0.03, "grains'_slide_from_the_start_A": 0.0, "largest_change_in_a_distance_under_3.5_A_from_the_start_A": 0.05, "guest's_Bader_charge_e": 1.23}, "notes_on_the_results": {"doubts": ["In r²SCAN and PBEsol and LAK this cell or the clean one lacks the second, refined self-consistent run, so their difference is less sure.", "In the transmission's longer slab r²SCAN leaves a force of 0.11 eV/Å on a relaxed atom."]}}], "the_boundary": {"about": "In r²SCAN, for the clean boundary in the periodic bicrystal. A bond joins atoms within 3.8 Å. An atom is disturbed if its neighbours lie, as a root mean square, over a tenth of the shortest bond from their places in either grain.", "lattice_constants_A": [3.151, 3.151, 3.151], "energy_J_m2": 2.285, "excess_volume_A3_per_A2": 0.18, "repeat's_area_A2": 49.6, "the_boundary's_plane_is": "no mirror or glide plane", "disturbed_atoms_per_nm2": 36.3, "net_bonds_missing_per_nm2": 8.1, "shortest_distances_A": {"bicrystal": {"Mo–Mo": 2.51}, "bulk": {"Mo–Mo": 2.73}}}, "structure_at_2.01_guests_per_nm2": {"guest's_place_among_the_atoms_between_counted_from_0": 32, "repeat_in_the_plane_A": [[4.9818, -4.9818, 0.0], [4.9818, 4.9818, 0.0]], "lower_crystal": {"fills_the_heights_below_A": 2.611, "vectors_A": [[2.9891, -0.9964, 0.0], [0.9964, 2.9891, 0.0], [-1.9927, -0.9964, 1.5754]], "atoms_A": [["Mo", 1.496, -0.498, 6.55]]}, "atoms_between_A": [["Mo", 5.482, 1.494, 3.404], ["Mo", 1.496, -0.499, 3.404], ["Mo", 2.494, 2.49, 3.407], ["Mo", 8.471, 0.498, 3.407], ["Mo", 4.487, -1.496, 3.404], ["Mo", 3.488, 0.501, 4.964], ["Mo", 4.487, 3.488, 4.974], ["Mo", 5.483, -3.486, 4.963], ["Mo", 6.478, -0.498, 4.974], ["Mo", 2.497, -2.491, 4.965], ["Mo", 1.493, -0.498, 6.551], ["Mo", 4.487, -1.495, 6.552], ["Mo", 2.495, 2.493, 6.56], ["Mo", 5.483, 1.493, 6.559], ["Mo", 8.471, 0.495, 6.561], ["Mo", 5.485, -3.488, 8.1], ["Mo", 3.487, 0.503, 8.1], ["Mo", 2.499, -2.488, 8.107], ["Mo", 6.478, -0.487, 8.151], ["Mo", 4.49, 3.481, 8.147], ["Mo", 4.509, -1.509, 9.686], ["Mo", 1.481, -0.496, 9.696], ["Mo", 5.48, 1.493, 9.703], ["Mo", 7.488, -2.45, 9.705], ["Mo", 8.463, 0.466, 9.704], ["Mo", 5.483, -3.467, 11.145], ["Mo", 3.432, 0.444, 11.145], ["Mo", 2.592, -2.432, 11.183], ["Mo", 4.617, 3.361, 11.362], ["Mo", 6.341, -0.36, 11.372], ["Mo", 8.517, 0.24, 12.719], ["Mo", 7.406, -2.278, 12.726], ["Ti", 1.408, -0.091, 13.111], ["Mo", 4.542, -1.946, 13.111], ["Mo", 4.205, 0.922, 13.494], ["Mo", 6.725, 2.034, 13.501], ["Mo", 6.124, -0.141, 14.849], ["Mo", 4.863, 3.115, 14.859], ["Mo", 4.052, -3.891, 15.038], ["Mo", 1.947, 1.931, 15.075], ["Mo", 3.017, -1.0, 15.075], ["Mo", 6.95, 1.98, 16.517], ["Mo", 4.034, 1.005, 16.516], ["Mo", 7.977, -1.003, 16.517], ["Mo", 1.007, -0.02, 16.524], ["Mo", 4.975, -1.974, 16.534], ["Mo", 4.984, 2.988, 18.074], ["Mo", 5.997, -0.005, 18.07], ["Mo", 3.996, -3.984, 18.114], ["Mo", 2.005, 1.986, 18.121], ["Mo", 2.996, -0.999, 18.121], ["Mo", 6.98, 1.987, 19.66], ["Mo", 7.978, -1.001, 19.661], ["Mo", 3.996, 0.993, 19.661], ["Mo", 4.99, -1.996, 19.669], ["Mo", 1.005, -0.008, 19.669], ["Mo", 5.987, -0.005, 21.246], ["Mo", 4.991, 2.986, 21.247], ["Mo", 3.994, -3.987, 21.255], ["Mo", 2.999, -1.001, 21.257], ["Mo", 2.005, 1.986, 21.256], ["Mo", 4.989, -1.997, 22.816], ["Mo", 3.993, 0.992, 22.814], ["Mo", 7.979, -1.002, 22.817], ["Mo", 6.984, 1.987, 22.814], ["Mo", 1.005, -0.006, 22.817]], "upper_crystal": {"fills_the_heights_above_A": 23.609, "vectors_A": [[2.9891, 0.9964, 0.0], [-0.9964, 2.9891, 0.0], [-0.9964, -1.9927, 1.5754]], "atoms_A": [["Mo", 6.984, 1.987, 19.671]]}}, "notes_on_the_results": {"doubts": ["In r²SCAN the guest hardly binds to this boundary, if at all, so it wouldn't gather there. Its site lies 0.0 Å from the plane."]}, "run_times": ["r²SCAN relaxation between two leads, in our DFT code (106 atoms): 16 s on one H200.", "r²SCAN relaxation of a bicrystal and its third vector, in our DFT code, 4 runs (82 to 164 atoms): 91 to 553 s each on 32 vCPUs (AMD EPYC 9755, Intel Xeon).", "r²SCAN relaxation between two leads, in our DFT code, 2 runs (106 to 212 atoms): 299 to 1,233 s each on 32 vCPUs (AMD EPYC 9755, Intel Xeon).", "r²SCAN transmission in our DFT code (332 atoms): 673 s on one H100.", "PBEsol transmission in our DFT code (332 atoms): 558 s on one H100.", "LAK transmission in our DFT code, 2 runs (166 to 332 atoms): 234 to 803 s each on one H100.", "r²SCAN transmission in our DFT code, 2 runs (166 atoms): 4,008 to 4,591 s each on 32 vCPUs (AMD EPYC 9755, Intel Xeon).", "PBEsol transmission in our DFT code, 2 runs (166 atoms): 1,920 to 3,176 s each on 32 vCPUs (AMD EPYC, Intel Xeon).", "LAK transmission in our DFT code (166 atoms): 5,959 s on 32 vCPUs (AMD EPYC 9755)."]}